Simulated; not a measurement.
{"property": "core-level binding energies and their shifts (XPS)", "surface": "bare Ir(111)", "species": "ClF3 (chlorine trifluoride), after a reaction on the surface. It is split into Cl (bonded to the surface's Ir) and 3 × F (bonded to the surface's Ir). Within the adsorbate 3 Cl–F bonds opened.", "structure_from": "r²SCAN+rVV10 in our DFT code relaxed it, after a search with a learned potential. That search was for the whole adsorbate and met this product on the way, so other products may lie lower, and the barrier to it wasn't calculated. In that functional it lies at -7.55 eV from the clean slab and the free adsorbate.", "series": ["Core levels of the products of the adsorption of fluorinating gases on bare Ir(111), changing the gas", "Core levels of the products of the adsorption of the compounds MF3 on bare Ir(111), changing the central atom M", "Core levels of the products of the adsorption of ClF3 on the close-packed faces of bare metals, changing the metal"], "slab": "The slab was cut from the bulk crystal, with 4 atomic layers. The lowest 2 are held at the bulk's places. Here its cell has 64 Ir, Cl and 3 F in all, on 1.02 nm², which makes 0.98 of the added species per nm².", "definition": "A binding energy is the energy that takes one electron out of that atom's core shell, with the other electrons relaxed and the nuclei held, as in the main line of an X-ray photoelectron spectrum (XPS). It counts from the Fermi level. For a shift from a gas, the clean face's work function is added. A shift is this line less the other, so that a positive one is a higher binding energy. Its initial-state part is the change in the depth of the shell's Kohn–Sham level without a hole, and its final-state part is the rest, which is negative where the hole is better screened. Satellites, multiplets and vibrations are left out.", "method": "Plane-wave PAW DFT in VASP 6.6.1, in r²SCAN, RPBE and PBEsol, all on that one structure, with a cutoff of 450 eV, real-space projectors, Gaussian smearing of 0.15 eV, a shifted 3×3 mesh, and the Coulomb kernel cut off across the vacuum. The PAW files are Ir, Cl_GW and F. Each energy is the difference of two self-consistent total energies, with and without the hole (ΔSCF). The hole is spherical and has no spin, and the rest of the core is frozen. The runs have no spin. The electron goes to the Fermi level. Our own classical correction, for a charge and its mirror image with the calculated dipole, takes out the repulsion of the hole's periodic images. Charges are Bader's, from critic2, and count the hole's own. They're only a rough guide to a shift, since a hole makes its atom's basin swell, and the border between two atoms of one element moves easily. So a species' gain of Bader electrons overstates what the hole draws from the slab, most of all where its atom is bonded to the surface. A bond here is a distance within about 0.4 Å of the sum of two covalent radii.", "scale": "The calculation gives only differences, so each functional is made to match one measured line of each element, which no shift depends on: Cl 2p3/2 at 207.39 eV in HCl gas (as given by Beach, 1985); F 1s at 694.31 eV in HF gas (as given by Beach, 1985); Ir 4f7/2 at 60.8 eV from the Fermi level in iridium (as given by the X-Ray Data Booklet).", "known_errors": "Our lab check was on faces of metals, clean and with atoms or small molecules. r²SCAN missed 19 measured shifts of the substrate's own top atoms by 0.07 eV on average, or 20% of their mean size (RPBE by 0.06 eV and PBEsol by 0.06 eV), and by 0.1 at most, and had the right sign in 15 of the 15 of 0.2 eV or more. It missed 34 binding energies by 0.20 eV on average, or 0.05% (RPBE by 0.26 eV and PBEsol by 0.27 eV), and by 0.7 at most. In a change of those from one species or surface to another it missed by 0.29 eV, or 23% of the changes' mean size. That met our own marks. It had no case like this one, with such a species on this sort of substrate, so these values' errors may be larger. On the molecules by which we chose the PAW files, r²SCAN's shifts differed on average from those of all-electron PySCF, whose whole core relaxes, by 0.09 eV for Cl (3%; 7 molecules; 0.03 eV in the final-state part alone) and 0.03 eV for F (3%; 8 molecules; 0.01 eV in the final-state part alone). No all-electron calculation has tested the frozen core of Ir. In tests on Al, Cu or Ru, a line moved by 0.02 eV on average and 0.07 at most with the holes twice as far apart, at the same coverage (6 holes, in PBEsol); by 0.01 eV on average and 0.02 at most with a finer k-mesh (6 holes, in PBEsol); by 0.04 eV on average and 0.14 at most with a cutoff of 600 eV and exact projectors (6 holes, in r²SCAN). At the top of a tall species the holes' distance moved one by 0.11 eV. No thicker slab of a metal was tested. No shift of a surface species from a free molecule was checked against measurements, and such a one also has the error of the face's vacuum level. The lines are for this coverage, and include the field of the species in the other cells. In three PBEsol tests outside metals, a quarter of the coverage moved a line by 0.14 to 0.37 eV, or 14 to 27% of the species' change to the vacuum level. A line also depends on its structure: bonds 0.02 Å shorter moved one molecule's Hf 4f by 0.22 eV.", "substrate": {"about": "Its own lines are of a hole in a supercell of 64 atoms of the bulk crystal, at the slab's calculated lattice. The scales' crystals have lattices of their own, so even a pure metal's line can differ a little from the one that sets its scale.", "binding_energy_eV": {"Ir 4f7/2": {"r²SCAN": 60.81, "RPBE": 60.81, "PBEsol": 60.81}}, "clean_face's_work_function_eV": {"r²SCAN": 5.56, "RPBE": 5.35, "PBEsol": 5.64}, "work_function_with_the_species_in_r²SCAN_eV": 6.4}, "lines": [{"line": "Cl 2p3/2", "atom": "Cl1", "which_is": "Cl, bonded to 3 Ir of the surface", "atoms_like_it_with_itself": 1, "bond_lengths_ang": {"surface Ir": [2.45, 2.45, 2.45]}, "height_over_the_clean_face's_outermost_heavy_atom_ang": 1.8, "binding_energy_eV": {"r²SCAN": 198.72, "RPBE": 198.84, "PBEsol": 198.91}, "shifts": [{"from": "free ClF3's Cl bonded to 3 F", "eV": {"r²SCAN": -8.5, "RPBE": -8.3, "PBEsol": -8.03}, "initial-state_part_in_r²SCAN_eV": -4.13, "final-state_part_in_r²SCAN_eV": -4.37}], "in_r²SCAN": {"bader_charge_without_and_with_the_hole_e": [-0.25, 0.07], "species'_gain_of_bader_electrons_with_the_hole": 0.73, "correction_for_the_hole's_images_already_included_eV": 0.0}}, {"line": "F 1s", "atom": "F2", "which_is": "F, bonded to Ir of the surface", "atoms_like_it_with_itself": 3, "bond_lengths_ang": {"surface Ir": [1.94]}, "height_over_the_clean_face's_outermost_heavy_atom_ang": 2.0, "binding_energy_eV": {"r²SCAN": 681.78, "RPBE": 681.91, "PBEsol": 681.99}, "shifts": [{"from": "free ClF3's F bonded to Cl (the mean of 3 such atoms, at 693.16 eV in r²SCAN, which lie from 692.35 to 694.77)", "eV": {"r²SCAN": -5.82, "RPBE": -5.73, "PBEsol": -5.54}, "initial-state_part_in_r²SCAN_eV": -2.44, "final-state_part_in_r²SCAN_eV": -3.38}], "in_r²SCAN": {"bader_charge_without_and_with_the_hole_e": [-0.58, 0.01], "species'_gain_of_bader_electrons_with_the_hole": 0.49, "correction_for_the_hole's_images_already_included_eV": -0.02}}, {"line": "Ir 4f7/2", "atom": "Ir3", "which_is": "surface Ir bonded to 9 Ir, and to F of the species", "atoms_like_it_with_itself": 3, "bond_lengths_ang": {"Ir": "2.69 to 2.75", "species F": [1.94]}, "height_over_the_clean_face's_outermost_heavy_atom_ang": 0.0, "binding_energy_eV": {"r²SCAN": 60.93, "RPBE": 60.93, "PBEsol": 60.95}, "shifts": [{"from": "the substrate's own line", "eV": {"r²SCAN": 0.13, "RPBE": 0.13, "PBEsol": 0.14}, "initial-state_part_in_r²SCAN_eV": 0.11, "final-state_part_in_r²SCAN_eV": 0.02}], "in_r²SCAN": {"bader_charge_without_and_with_the_hole_e": [0.33, 0.14], "correction_for_the_hole's_images_already_included_eV": 0.0}}, {"line": "Ir 4f7/2", "atom": "Ir4", "which_is": "surface Ir bonded to 9 Ir, and to Cl of the species", "atoms_like_it_with_itself": 3, "bond_lengths_ang": {"Ir": "2.63 to 2.81", "species Cl": [2.45]}, "height_over_the_clean_face's_outermost_heavy_atom_ang": 0.0, "binding_energy_eV": {"r²SCAN": 60.42, "RPBE": 60.43, "PBEsol": 60.45}, "shifts": [{"from": "the substrate's own line", "eV": {"r²SCAN": -0.38, "RPBE": -0.38, "PBEsol": -0.36}, "initial-state_part_in_r²SCAN_eV": -0.39, "final-state_part_in_r²SCAN_eV": 0.01}], "in_r²SCAN": {"bader_charge_without_and_with_the_hole_e": [0.09, -0.07], "correction_for_the_hole's_images_already_included_eV": 0.0}}], "agreement_of_the_functionals": {"shifts_whose_sign_they_agree_on": 4, "shifts_whose_sign_they_disagree_on": 0, "their_mean_span": "0.20 eV, or 5% of the shifts' mean size"}, "clean_face's_top_atoms'_binding_energies_in_r²SCAN_eV": ["Ir bonded to 9 Ir, 0.0 Å deep: 60.34", "Ir bonded to 12 Ir, 2.2 Å deep: 60.96"], "structure": {"about": "In Å, with z along the outward normal. The atoms with lines are numbered, and the rest of the species and the slab's nearest atoms follow.", "cell_ang": [[10.844, 0.0, 0.0], [-5.422, 9.391, 0.0], [0.0, 0.0, 19.0]], "atoms": ["Cl1 0.00 0.00 0.00", "F2 -2.72 -1.54 0.15", "Ir3 0.01 3.15 -1.80", "Ir4 0.00 -1.62 -1.83", "F 2.69 -1.56 0.15", "F -0.03 3.13 0.15", "Ir 2.74 -1.58 -1.80", "Ir -2.73 -1.58 -1.80", "Ir 1.41 0.81 -1.83", "Ir -1.41 0.81 -1.84", "Ir 0.00 -3.11 -4.00", "Ir 1.35 -3.94 -1.86", "Ir 1.35 3.90 -4.01", "Ir -1.34 5.48 -1.86", "Ir 1.36 5.48 -1.87", "Ir -1.34 -3.94 -1.86", "Ir -1.34 3.91 -4.00", "Ir 1.37 -0.79 -4.01", "Ir -1.36 -0.79 -4.00", "Ir 0.00 1.57 -4.00", "Ir 2.74 3.14 -1.86", "Ir -2.74 3.14 -1.86", "Ir 5.43 -1.57 -1.86", "Ir -4.09 0.81 -1.86", "Ir -6.75 0.80 -1.86"]}, "run_times": ["the ground state of a slab in VASP, in PBEsol and then RPBE and then r²SCAN (68 atoms): 2,521 s on 16 vCPUs (AMD EPYC).", "a core hole of a slab in VASP, in PBEsol and then RPBE and then r²SCAN, 4 runs (68 atoms): 1,290 to 3,125 s each on 16 vCPUs (AMD EPYC)."]}